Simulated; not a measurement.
{"series": "Core levels after adsorption of light diatomic gases on Mo(110), with half a layer of O in threefold hollows (2×1)", "what_changes": "the molecule", "about": "These values are gathered from the members' own records, and the series may have further members that aren't given here. A pair of members is compared in the methods that have both. The methods disagree on it if two put it in opposite orders, each by more than any stated margin, and it's otherwise too close to tell if one is within that margin. Signs are counted likewise. A percentage is null where the mean size is within the margin. Agreement between methods doesn't show that they're right.", "quantities": [{"quantity": "O 1s binding energy from the Fermi level, in eV", "methods_and_checks": ["Plane-wave PAW DFT in VASP 6.6.1, as the difference of total energies with and without a core hole, corrected on a surface for the hole's periodic images. Each functional takes the same structure, which r²SCAN+rVV10 in our DFT code relaxed, mostly from a learned potential's proposal. Each element's binding energies are tied to one measured line, so the functionals' agreement on their size shows little, and it's their changes between members that test them. The runs have a frozen core, and on our test molecules r²SCAN's 2p shifts of Al, Si, P and S were on average 6 to 7% larger than all-electron PySCF's, by up to 0.6 eV, and some metals' were off by as large a share or more. A small shift whose initial- and final-state parts nearly cancel can be off by a larger one. A member with unlike atoms of an element gives the sort that its note names. Unless the quantity names an element, that atom can be of another element from one member to the next, as the one that binds comes first. Outside metals each face has its own zero, its vacuum level, so a change of binding energy between faces includes that of their potentials, and spectra wouldn't show it as it stands. Members can differ in their site and coverage, and their own records have the known errors."], "members": [{"member": "CO", "note": "1s of O in CO, bonded to C", "r²SCAN": 531.36, "RPBE": 531.34, "PBEsol": 531.42}, {"member": "NO", "note": "1s of O in NO, bonded to N, and to Mo of the surface", "r²SCAN": 530.93, "RPBE": 530.99, "PBEsol": 531.15}], "agreement": {"margin": 0.1, "all methods": {"on_each_member's_sign": {"agree": 2, "disagree": 0}, "on_each_pair's_order": {"agree": 1, "disagree": 0}}, "RPBE against r²SCAN": {"on_each_member's_sign": {"agree": 2, "disagree": 0}, "on_each_pair's_order": {"agree": 1, "disagree": 0}, "mean_difference": 0.02, "mean_absolute_difference_as_percent_of_the_mean_size": 0.0, "mean_absolute_difference_in_changes_between_members_as_percent_of_their_mean_size": 18.6}, "PBEsol against r²SCAN": {"on_each_member's_sign": {"agree": 2, "disagree": 0}, "on_each_pair's_order": {"agree": 1, "disagree": 0}, "mean_difference": 0.14, "mean_absolute_difference_as_percent_of_the_mean_size": 0.0, "mean_absolute_difference_in_changes_between_members_as_percent_of_their_mean_size": 37.2}}}, {"quantity": "shift from the substrate's own line, of a surface atom that the species has changed, in eV", "methods_and_checks": ["Plane-wave PAW DFT in VASP 6.6.1, as the difference of total energies with and without a core hole, corrected on a surface for the hole's periodic images. Each functional takes the same structure, which r²SCAN+rVV10 in our DFT code relaxed, mostly from a learned potential's proposal. Each element's binding energies are tied to one measured line, so the functionals' agreement on their size shows little, and it's their changes between members that test them. The runs have a frozen core, and on our test molecules r²SCAN's 2p shifts of Al, Si, P and S were on average 6 to 7% larger than all-electron PySCF's, by up to 0.6 eV, and some metals' were off by as large a share or more. A small shift whose initial- and final-state parts nearly cancel can be off by a larger one. A member with unlike atoms of an element gives the sort that its note names. Unless the quantity names an element, that atom can be of another element from one member to the next, as the one that binds comes first. Outside metals each face has its own zero, its vacuum level, so a change of binding energy between faces includes that of their potentials, and spectra wouldn't show it as it stands. Members can differ in their site and coverage, and their own records have the known errors."], "members": [{"member": "CO", "note": "3d5/2 of surface Mo bonded to O and 10 Mo, and to C of the species", "r²SCAN": 0.15, "RPBE": 0.11, "PBEsol": 0.1}, {"member": "NO", "note": "3d5/2 of surface Mo bonded to O and 10 Mo, and to N of the species", "r²SCAN": 0.17, "RPBE": 0.13, "PBEsol": 0.12}], "agreement": {"margin": 0.1, "all methods": {"on_each_member's_sign": {"agree": 1, "disagree": 0, "too_close_to_tell": 1}, "on_each_pair's_order": {"agree": 0, "disagree": 0, "too_close_to_tell": 1}}, "RPBE against r²SCAN": {"on_each_member's_sign": {"agree": 2, "disagree": 0}, "on_each_pair's_order": {"agree": 0, "disagree": 0, "too_close_to_tell": 1}, "mean_difference": -0.04, "mean_absolute_difference_as_percent_of_the_mean_size": 25.0, "mean_absolute_difference_in_changes_between_members_as_percent_of_their_mean_size": null}, "PBEsol against r²SCAN": {"on_each_member's_sign": {"agree": 1, "disagree": 0, "too_close_to_tell": 1}, "on_each_pair's_order": {"agree": 0, "disagree": 0, "too_close_to_tell": 1}, "mean_difference": -0.05, "mean_absolute_difference_as_percent_of_the_mean_size": 31.2, "mean_absolute_difference_in_changes_between_members_as_percent_of_their_mean_size": null}}}]}